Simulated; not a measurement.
{"formula": "Ag2PbPdBr8", "space_group": "P2/m", "property": "orbital make-up of the electronic states", "method": {"name": "r²SCAN+rVV10, with Löwdin's projections of the states", "program": "our DFT code", "known_error": "In our tests on 61 crystals, our DFT code and VASP agreed within 0.05 eV on a centre and 1 point on a share nine times in ten, but another choice of orbitals often changes a share by 10 to 60% of itself, and typically moves a centre by 0.1 eV, or by 0.3 for an early metal's d and 0.7 for a metal's p."}, "notes": ["Our DFT code projects the states on free atoms' orbitals, made orthogonal by Löwdin's method, and our own script averages over energy, so counts and shares are approximate.", "A shell's centre is the mean energy of the middle 80% of its filled states, over all its element's atoms, and its marks are the means around their 10% and 90% points. Its count includes its share of the bonds, so a formally empty shell has one too.", "Energies are from the Fermi level, and states are counted down to −12 eV, or −17 for Pb 6s, Pb 6p and Br 4p. A shell may have gaps between its marks, so its centre is a mean and needn't be a level. Weight in a distant band can pull a mark far out, and the centre too.", "Densities of states are of both spins, and are converged to about 5%, except beside narrow peaks and in dips. Those at the Fermi level are averaged over about 0.1 eV, so beside a steep edge they take in its tail.", "The rest of the states lies in shells that aren't named, such as most elements' outer s, or in no orbital, as between the atoms. Most metals' empty p shells aren't projected on, so their neighbours' counts and shares take in part of that weight.", "These states are calculated without spin–orbit coupling, which would split Br 4p and Pb 6p."], "caution": "The crystal's structure or ground state is in some doubt; see the notes after the results.", "values": {"filled_shells": {"Ag 4d": {"electrons_per_atom": 9.8, "centre_eV": -2.98, "lower_mark_eV": -4.1, "upper_mark_eV": -1.3}, "Pb 6s": {"electrons_per_atom": 2.0, "centre_eV": -6.82, "lower_mark_eV": -8.3, "upper_mark_eV": -0.9}, "Pb 6p": {"electrons_per_atom": 1.4, "centre_eV": null, "lower_mark_eV": null, "upper_mark_eV": -1.5}, "Pd 4d": {"electrons_per_atom": 8.6, "centre_eV": -3.59, "lower_mark_eV": -5.1, "upper_mark_eV": -1.4}, "Br 4p": {"electrons_per_atom": 5.3, "centre_eV": -2.41, "lower_mark_eV": -4.7, "upper_mark_eV": -0.7}}, "states_at_the_fermi_level_per_eV_per_atom": 0.32, "mean_states_per_eV_per_atom_in_ranges_from_the_fermi_level": {"−1.5 to 0 eV": 1.0, "−0.3 to 0 eV": 0.6, "0 to 0.3 eV": 0.15, "0 to 1.5 eV": 0.22}, "shares_at_the_fermi_level_percent": {"Br 4p": 70, "Ag 4d": 16, "Pd 4d": 7, "Pb 6s": 5, "the rest": 2}, "states_at_the_fermi_level_per_eV_per_atom_of_its_element": {"Ag 4d": 0.3, "Pb 6s": 0.19, "Pb 6p": 0.015, "Pd 4d": 0.26, "Br 4p": 0.34}}, "structure": {"cell": {"a": 6.287, "b": 8.247, "c": 6.582, "beta": 90.31}, "sites": [["Ag", "2i", 0, 0.2661, 0], ["Pb", "1g", 0.5, 0, 0.5], ["Pd", "1h", 0.5, 0.5, 0.5], ["Br", "2m", 0.2253, 0, 0.1415], ["Br", "2n", 0.2546, 0.5, 0.1827], ["Br", "4o", 0.2649, 0.2903, 0.6617]], "relaxed_in": "r²SCAN+rVV10", "starting_structure": "a calculated one from the Alexandria database"}, "ground_state": {"method": "r²SCAN+rVV10", "program": "our DFT code", "energy_above_hull_meV_per_atom": 55, "magnetic_order": "none"}, "notes_on_the_results": {"notes": ["Part of Pb 6p lies far down, among the s bands, which pull its lower mark down to −14.7 eV, and can pull its centre too, which comes out at −4.46 eV, so neither is given as a value.", "Within 1.5 eV of the Fermi level the density of states, per eV and atom and averaged over about 0.1 eV, is highest (1.55) at −1.20 eV. Within 1.5 eV of the Fermi level it is lowest (0.000) at the upper end of that range.", "The remaining notes are on the crystal's structure and ground state.", "The crystal's strongest bonds, judged by their lengths, formed layers before its relaxation, and now form a three-dimensional network.", "In our runs, under 1% of the halogen-rich crystals that began from a measured structure were metals without moments. So the real crystal may distort, split its valences or take moments, and have a gap, though HSE06 seldom opened one in such a metal's own structure."]}, "run_times": {"this_property": ["Our DFT code, r²SCAN+rVV10 single point with density of states (12 atoms, 180 k-points, 880-point k-mesh for the density of states): 26 s on 16 vCPUs (AMD EPYC)."]}}